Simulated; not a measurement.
{"formula": "Ba2HfVO6", "space_group": "I4/mmm", "property": "magnetic ground state among collinear orders", "method": {"name": "r²SCAN+U (U = 1 eV on V)", "program": "dft", "known_error": "On oxides and halides with a U in our tests, it told rightly whether a magnet has a net moment or is an antiferromagnet in 158 of 184, missed measured ordered moments by 0.3 μB on average, and gave an order to 10 of 11 that really have none. Its competing phases and elements may have used any of our builds. Put on one zero, their energies agreed within 0.13 meV per atom in nine of ten, but about one magnetic run in fifty ended in another state."}, "notes": ["The moments are spins alone, and a site's is that within a sphere whose radius is about 0.4 of its atom's shortest bond.", "A label such as O1 counts that element's sites, in the structure's order.", "The values with spin–orbit coupling rest on a further run, with no atom moved and the spins started along c. All the others leave it out.", "A U can give moments to a compound with one d electron that really has none, as it does the metal SrVO₃, and VO₂, whose ions really pair."], "caution": "Some of these results are doubtful; see the notes after them.", "structure": {"cell": {"a": 5.791, "c": 7.991}, "sites": [["Ba", "4d", 0, 0.5, 0.25], ["Hf", "2a", 0, 0, 0], ["V", "2b", 0, 0, 0.5], ["O", "4e", 0, 0, 0.2649], ["O", "8h", 0.2538, 0.2538, 0]], "relaxed_in": "r²SCAN+U (U = 1 eV on V)", "starting_structure": "a calculated one from the Alexandria database"}, "values": {"magnetic_order": "antiferromagnetic", "kind_of_order_is_decided_in_this_method": true, "net_moment_μB_per_formula_unit": 0.0, "site_moments_μB": {"V": [0.79, -0.79], "O1": [0.04, -0.04]}, "with_spin_orbit": {"sizes_of_spin_moments_μB": {"V": 0.79}}, "without_it_on_the_same_k_points": {"sizes_of_spin_moments_μB": {"V": 0.79}}, "list_of_orders": [{"order": "the ground state's order (spins opposed in half of the V–V pairs at 5.72 Å and all at 5.79 Å)", "energy_meV_per_magnetic_atom": -10.1}, {"order": "spins opposed in half of the V–V pairs at 5.72 Å and half at 5.79 Å", "energy_meV_per_magnetic_atom": -5.4}, {"order": "parallel spins", "energy_meV_per_magnetic_atom": 0}, {"order": "spins opposed in all of the V–V pairs at 5.72 Å and none at 5.79 Å", "energy_meV_per_magnetic_atom": 0.3}]}, "ground_state": {"method": "r²SCAN+U", "program": "dft", "energy_above_hull_meV_per_atom": 45}, "notes_on_the_results": {"notes": ["By their coarse meshes of k-points, the list's energies can be several meV off.", "The lowest calculated mixture of competing phases rests on the fitted energy of V, with which that metal's compounds are usually off by 0.1 eV for each of its atoms, and seldom by over 0.3. Alloys and other metal-rich compounds of V are left out in r²SCAN+U, and one of them might lower the mixture.", "Spins are opposed in half of the V–V pairs at 5.72 Å and in all at 5.79 Å. The spins form alternating (110) layers, 4.1 Å apart.", "This is the lowest state found from five collinear starts. The list's distances and energies, per V, are from rougher runs with fewer k-points, on the structure relaxed from parallel spins. With the two compared states relaxed and with the full k-points, this state lies 10.1 meV per V below parallel spins. The list leaves out the state without moments, which lies at +650.", "The electrons with a U may settle in several states, and this is the lowest that a search found in this cell."]}}